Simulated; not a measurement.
{"formula": "K3BiNp2Se6", "space_group": "C2/m", "property": "Bader charges", "method": {"name": "r²SCAN+rVV10, with Bader's analysis of the density", "program": "our DFT code", "known_error": "In our tests on over 100 crystals, our DFT code's and VASP's mean charges of an element differed by 0.01 e in the median, and by about 0.3 e at most, in perchlorates, where our DFT code's match a calculation with all the electrons."}, "notes": ["A Bader charge is not an oxidation state: in a salt it's usually smaller, and in an alloy it also counts how the atoms share the space.", "Our own script averages the atoms' charges, and gives any maximum of the density on a bond between two like atoms of a non-metal or metalloid to those atoms.", "The values leave out spin–orbit coupling.", "The remaining notes are on the crystal's structure and ground state.", "A partly filled 5f shell has several states in r²SCAN, and a calculation can end in one that is up to 0.1 eV per atom above the lowest, with another gap and another ranking of the magnetic orders.", "The ground state's moments on neptunium are the spins alone, without the orbital moments that spin–orbit coupling brings. The real moments on neptunium, and their order, may be quite different, or they may vanish.", "r²SCAN puts the filled 5f levels of neptunium too high and the empty ones too low, so the real gap may be much wider than r²SCAN's.", "The ground state's band edges weren't searched for again with spin–orbit coupling, so its gap with that may be too wide. The ground state's two gaps alone don't show whether spin–orbit coupling has inverted the bands.", "With spin–orbit coupling a gap in r²SCAN+rVV10 is usually too narrow, unless the bands are inverted, so it needn't be nearer the real one than the gap without.", "r²SCAN+rVV10 can choose the wrong magnetic order, or give one to a crystal that really has none."], "caution": "The crystal's structure or ground state is in some doubt; see the notes after the results.", "structure": {"cell": {"a": 7.474, "b": 12.863, "c": 7.944, "beta": 108.02}, "sites": [["K", "2a", 0, 0, 0], ["K", "4g", 0, 0.3354, 0], ["Bi", "2d", 0, 0.5, 0.5], ["Np", "4h", 0, 0.168, 0.5], ["Se", "4i", 0.2374, 0, 0.7127], ["Se", "8j", 0.2389, 0.3329, 0.7141]], "relaxed_in": "r²SCAN+rVV10", "starting_structure": "a calculated one from the Alexandria database"}, "values": {"mean_charges_e": {"K": 0.8, "Bi": 1.19, "Np": 1.8, "Se": -1.2}, "mean_basin_volumes_Å3": {"K": 21.5, "Bi": 24.1, "Np": 22.5, "Se": 38.3}}, "ground_state": {"method": "r²SCAN+rVV10", "program": "our DFT code", "energy_above_hull_meV_per_atom": 0, "magnetic_order": "antiferromagnetic", "kind_of_order_is_decided_in_this_method": false}, "notes_on_the_results": {"notes": ["The remaining notes are on the crystal's structure and ground state.", "Its orders lie further apart than couplings of spins could put them, mostly by their fillings of the 5f orbitals, so the order is in doubt."]}, "run_times": {"this_property": ["Our DFT code, r²SCAN+rVV10 single point with Bader charges (24 atoms, 60 k-points, spin-polarised): 13 min on 16 vCPUs (Intel Xeon)."]}}